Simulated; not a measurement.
{"formula": "Sr2Cu2HfSe5", "space_group": "C2/m", "property": "elastic stiffness", "method": {"name": "r²SCAN, from the stresses under strains of about 1% with the atoms relaxed, at 0 K", "program": "dft", "known_error": "In our tests of r²SCAN on semiconductors and insulators without moments, the bulk modulus was typically 6% from the measured one (167 crystals), and the shear modulus 4%, mostly too high (57). The strained cells have tetrahedra with Blöchl's correction."}, "notes": ["The constants are the independent ones, in Voigt's notation, with x along a and y in the plane of a and b.", "The first three moduli are a polycrystal's, as Hill's means of Reuss's and Voigt's bounds, and they give the sound speeds and the Debye temperature. The hydrostatic bulk modulus is a single crystal's, in the limit of zero pressure. The minimum conductivity is Cahill's estimate of what vibrations alone would carry in the same solid fully disordered, at high temperature, and isn't the crystal's.", "An elastically stable crystal can still have unstable vibrations.", "The values leave out spin–orbit coupling.", "The remaining notes are on the crystal's structure and ground state.", "r²SCAN puts Cu's and Ag's filled d levels too high, so such a compound's gap is typically 0.6 to 1.1 eV too narrow, and can close."], "values": {"bulk_modulus_GPa": 52.1, "shear_modulus_GPa": 26.8, "young_modulus_GPa": 68.5, "poisson_ratio": 0.28, "elastically_stable": true, "elastic_constants_GPa": {"C11": 80.1, "C12": 35.2, "C13": 41.5, "C22": 123, "C23": 25.8, "C33": 69.1, "C44": 23.8, "C55": 24.9, "C66": 37.1, "C15": 1.0, "C25": 1.6, "C35": -0.4, "C46": 6.3}, "density_g_per_cm3": 6.21, "hydrostatic_bulk_modulus_GPa": 51.1, "bulk_modulus_bounds_GPa": [51.1, 53.0], "shear_modulus_bounds_GPa": [25.0, 28.5], "universal_anisotropy_index": 0.73, "bulk_over_shear_modulus": 1.95, "young_moduli_along_x_y_z_GPa": [51.7, 106, 47.0], "linear_compressibilities_along_x_y_z_per_TPa": [5.62, 4.55, 9.39], "longitudinal_sound_speed_km_per_s": 3.76, "transverse_sound_speed_km_per_s": 2.08, "mean_sound_speed_km_per_s": 2.31, "debye_temperature_K": 241, "minimum_lattice_thermal_conductivity_W_per_m_K": 0.54}, "structure": {"cell": {"a": 13.548, "b": 4.031, "c": 9.557, "beta": 116.21}, "sites": [["Sr", "4i", 0.171, 0, 0.7035], ["Cu", "4i", 0.446, 0, 0.7132], ["Hf", "2a", 0, 0, 0], ["Se", "2d", 0, 0.5, 0.5], ["Se", "4i", 0.1551, 0, 0.2979], ["Se", "4i", 0.3821, 0, 0.0532]], "relaxed_in": "r²SCAN", "starting_structure": "a calculated one, made by putting other elements into a structure from the Materials Project or the Crystallography Open Database and relaxing it with the learned potential PET-OMat"}, "ground_state": {"method": "r²SCAN", "program": "dft", "energy_above_hull_meV_per_atom": 11, "magnetic_order": "none"}, "run_times": {"this_property": ["r²SCAN relaxation in a fixed cell for the elastic constants, 9 runs (10 atoms, 13×13×13 k-mesh): from 71 s (6 steps) to 3.4 min (4 steps) on 16 vCPUs (AMD EPYC), summing to 19 min.", "r²SCAN single point for the elastic constants (10 atoms, 13×13×13 k-mesh): 68 s on 16 vCPUs (AMD EPYC).", "Together these used 5.4 vCPU-hours."]}}